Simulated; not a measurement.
{"formula": "GeS", "space_group": "P2_1/m", "property": "point defect", "of": {"defect": "Ge on S's site"}, "method": {"name": "r²SCAN+rVV10 supercell at one k-point, searched from several starting structures in PBEsol, corrected for its size, and set against HSE06's band edges", "program": "VASP 6.6.1, with our DFT code for the band edges and the permittivity, and pydefect 0.10.1 for the correction"}, "notes": ["Charges from 0 to −2 were calculated, in a supercell of 48 atoms whose images lie 10.6 Å apart. There, at one mean-value k-point, away from Γ, VASP relaxed nine defect structures with PBEsol, and then, with r²SCAN+rVV10, the best at each charge that the defect held. A relaxation stops, often at its first step in the second functional, once it is predicted to gain under 4 meV more in the first or 8 meV in the second, and that gain is counted. One that runs out of steps may have up to 50 meV left. The size correction (after Kumagai and Oba) uses a static permittivity of 10 to 40 by axis."], "caution": "Some of these results are doubtful; see the notes after them.", "values": {"host_band_gap_eV": 0.47, "stable_charges": [0, -1, -2], "further_charges_may_be_stable": true, "transition_levels": [{"charges": "0/-1", "above_valence_band_eV": 0.16, "below_conduction_band_eV": 0.31}, {"charges": "-1/-2", "above_valence_band_eV": 0.25, "below_conduction_band_eV": 0.22}], "formation_energy_with_fermi_level_at_valence_band_top_eV": {"0": 1.37, "-1": 1.53, "-2": 1.78}, "formation_energy_with_fermi_level_in_mid_gap_eV": 1.3, "growth_for_these_energies": {"favours_the_defect": "most", "chemical_potentials_from_elements_at_0_K_eV": {"Ge": 0.0, "S": -0.6}, "in_equilibrium_with": ["the phases into which the crystal would decompose, in its place", "elemental Ge", "solid GeS₂ from the Materials Project"]}, "unpaired_electrons": {"0": 0, "-1": 1, "-2": 0}, "capture_of_a_carrier": {"charge_before": -2, "captures": "hole", "zero_phonon_line_eV": 0.25, "relaxation_energy_eV": 0.2, "mean_phonon_energy_meV": 20, "huang_rhys_factor": 9.9, "classical_barrier_to_nonradiative_capture_eV": 0.0, "emission_peak_if_radiative_eV": null, "emission_width_at_300_K_eV": null}}, "structure": {"cell": {"a": 4.495, "b": 3.636, "c": 5.639, "beta": 110.66}, "sites": [["Ge", "2e", 0.2421, 0.25, 0.389], ["S", "2e", 0.1326, 0.25, 0.7771]], "relaxed_in": "r²SCAN+rVV10", "starting_structure": "a calculated one from the Alexandria database"}, "ground_state": {"method": "r²SCAN+rVV10", "program": "our DFT code", "energy_above_hull_meV_per_atom": 50, "magnetic_order": "none"}, "notes_on_the_results": {"notes": ["The perfect crystal gains by a distortion that a defect or a carrier set off in another calculation, so it is probably unstable at 0 K, and these numbers are for the undistorted form.", "Aligned by the mean electrostatic potential, HSE06's valence-band top lies 0.11 eV below r²SCAN+rVV10's, and its conduction-band bottom 0.18 eV above r²SCAN+rVV10's, whose gap is 0.18 eV with the supercell's settings. Unless it is said below, a deep level stays put while those edges move, so its depth changes by that edge's shift.", "At a charge of −2, it has 4 Ge at 2.45 to 2.50 Å, where S had 3 Ge at 2.42 Å, and lies 0.3 Å off the site, and one Ge atom has moved 0.8 Å towards the defect's site. At a charge of −1, with one unpaired electron and 55% of the atoms' spin on four Ge and one S, it has 4 Ge at 2.47 to 2.51 Å, where S had 3 Ge at 2.42 Å, and lies 0.3 Å off the site. At a charge of 0, it has 4 Ge at 2.49 to 2.52 Å, where S had 3 Ge at 2.42 Å, and lies 0.4 Å off the site.", "These energies put the crystal 50 meV per atom above its competing phases of other formulas, so it is taken as level with them, which narrows the chemical potentials' range or fixes them.", "At a charge of −2 the defect can capture a hole from the valence-band top, which frees 0.25 eV. The atoms then move, by 2.6 amu^½ Å in mass-weighted distance, and give 0.20 eV to phonons, so the emission peaks at 0.05 eV. Of that relaxation, 0.05 eV is the correction for the cell's size, mostly for the ions' polarisation beyond it. The motion and its forces are only those within the cell. By the forces that set off that motion, the phonons' mean energy is 20 meV, and so the Huang–Rhys factor is 9.9. That makes the band 0.15 eV wide at half its height in the cold, and 0.25 eV at 300 K. The two states' parabolas cross 0.00 eV up, which is the classical barrier to capture without light. Any error in HSE06's gap passes into these energies. Stiff modes rule the phonons' mean energy, so the Huang–Rhys factor is a lower bound. By these energies so much of what the capture frees goes to phonons that it would hardly give light, so its peak and width are only for information. In our tests in GaN, this method's emission peaks were 0.15 to 0.9 eV too low.", "No run was made at a positive charge, since the search stops where PBEsol shows no level of the defect's own for more holes, so such a state isn't ruled out. That near the conduction-band bottom, and at so high a charge, (−1/−2) may not lie in the gap at all, given the error of the correction for the cell's size.", "The charge −1 is stable by only 0.04 eV, which is within this method's error, so it may not be stable at all. Only the nearest neighbours are listed, so longer bonds may be left out.", "The remaining notes are on the crystal's structure and ground state.", "Another structure of this formula, a measured one (COD 2107064) in space group Pnma, whose strongest bonds, judged by their lengths, form layers, lies 30 meV per atom below the crystal.", "In r²SCAN+rVV10, a gap as narrow as this crystal's is often half the real one, or less."], "on_the_method": {"known_error": "This sort of defect wasn't checked systematically, but donors' levels deeper than 0.1 eV were 0.4 eV from measured ones on average, and anion vacancies' 0.6 eV; formation energies were 0.5 eV off for Schottky and Frenkel pairs, nearly all in halides, and a like calculation of neutral oxygen vacancies was 0.8 eV off."}}, "run_times": {"this_property": ["Our DFT code, r²SCAN single point, 2 runs (4 atoms): 4 s (96 k-points) and 8 s (420 k-points) on 4 vCPUs (AMD EPYC).", "Our DFT code, r²SCAN single point with band energies, 4 runs (4 atoms, 270 k-points): from 5 s (bands at 20 k-points) to 10 s (bands at 390 k-points) on 4 vCPUs (AMD EPYC), summing to 29 s.", "Our DFT code, HSE06 single point with band energies, 3 runs (4 atoms, 180 k-points): from 54 s (bands at 5 k-points) to 69 s (bands at 10 k-points) on 16 vCPUs (AMD EPYC), summing to 3.0 min.", "Our DFT code, r²SCAN single point with band energies (4 atoms, 200 k-points, bands at 4 k-points): 6 s on 4 vCPUs (AMD EPYC).", "Our DFT code, r²SCAN DFPT Γ-point phonons, permittivity and Born charges with their ground state (4 atoms, 420 k-points, further k-points of its own for the field's response): 32 s on 16 vCPUs (AMD EPYC).", "pydefect, finite-size charge corrections, 10 runs: 2 s each on 4 vCPUs (Intel Xeon), summing to 20 s.", "Its runs, timed or not, include those on the perfect crystal, and any on an element, but not those behind its hull of competing phases."]}}